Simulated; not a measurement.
{"formula": "LaPdZn2Si", "space_group": "Imm2", "property": "orbital make-up of the electronic states", "method": {"name": "r²SCAN, with Löwdin's projections of the states", "program": "our DFT code", "known_error": "In our tests on 61 crystals, our DFT code and VASP agreed within 0.05 eV on a centre and 1 point on a share nine times in ten, but another choice of orbitals often changes a share by 10 to 60% of itself, and typically moves a centre by 0.1 eV, or by 0.3 for an early metal's d and 0.7 for a metal's p."}, "notes": ["Our DFT code projects the states on free atoms' orbitals, made orthogonal by Löwdin's method, and our own script averages over energy, so counts and shares are approximate.", "A shell's centre is the mean energy of the middle 80% of its filled states, over all its element's atoms, and its marks are the means around their 10% and 90% points. Its count includes its share of the bonds, so a formally empty shell has one too.", "In our tests against measurement (in arXiv:1505.05245 and arXiv:2007.11150), r²SCAN put the d states of Zn and Cd 1.6 to 3.2 eV too high.", "Energies are from the Fermi level, and states are counted down to −12 eV, or −17 for La 5d, Zn 3d and Si 3p. A shell may have gaps between its marks, so its centre is a mean and needn't be a level. Weight in a distant band can pull a mark far out, and the centre too.", "Densities of states are of both spins, and are converged to about 5%, except beside narrow peaks and in dips. Those at the Fermi level are averaged over about 0.1 eV, so beside a steep edge they take in its tail.", "The rest of the states lies in shells that aren't named, such as most elements' outer s, or in no orbital, as between the atoms. Most metals' empty p shells aren't projected on, so their neighbours' counts and shares take in part of that weight.", "The d shell of La is wide enough to take in part of the neighbours' states, so its weight in the filled states and at the Fermi level can be too high.", "The f shell of La is empty in the free atom, so its count is mixed in from other states, and its weight in the filled states and at the Fermi level depends much on the projection."], "values": {"filled_shells": {"La 5d": {"electrons_per_atom": 2.5, "centre_eV": -2.25, "lower_mark_eV": -6.9, "upper_mark_eV": -0.2}, "La 4f": {"electrons_per_atom": 0.2, "centre_eV": -1.85, "lower_mark_eV": -5.3, "upper_mark_eV": -0.2}, "Pd 4d": {"electrons_per_atom": 9.4, "centre_eV": -3.25, "lower_mark_eV": -4.7, "upper_mark_eV": -1.7}, "Zn 3d": {"electrons_per_atom": 9.9, "centre_eV": -7.39, "lower_mark_eV": -7.7, "upper_mark_eV": -6.9}, "Si 3p": {"electrons_per_atom": 3.4, "centre_eV": -2.79, "lower_mark_eV": -6.0, "upper_mark_eV": -0.5}}, "states_at_the_fermi_level_per_eV_per_atom": 0.44, "mean_states_per_eV_per_atom_in_ranges_from_the_fermi_level": {"−1.5 to 0 eV": 0.59, "−0.3 to 0 eV": 0.58, "0 to 0.3 eV": 0.38, "0 to 1.5 eV": 0.36}, "shares_at_the_fermi_level_percent": {"La 5d": 44, "Si 3p": 13, "Pd 4d": 8, "La 4f": 3, "Zn 3d": 1, "the rest": 30}, "states_at_the_fermi_level_per_eV_per_atom_of_its_element": {"La 5d": 0.97, "La 4f": 0.077, "Pd 4d": 0.17, "Zn 3d": 0.012, "Si 3p": 0.29}}, "structure": {"cell": {"a": 4.265, "b": 4.334, "c": 10.181}, "sites": [["La", "2a", 0, 0, 0], ["Pd", "2b", 0, 0.5, 0.263], ["Zn", "2a", 0, 0, 0.6193], ["Zn", "2b", 0, 0.5, 0.7514], ["Si", "2a", 0, 0, 0.3785]], "relaxed_in": "r²SCAN", "starting_structure": "a calculated one from the Alexandria database"}, "ground_state": {"method": "r²SCAN", "program": "our DFT code", "energy_above_hull_meV_per_atom": 38, "magnetic_order": "none"}, "notes_on_the_results": {"notes": ["Within 1.5 eV of the Fermi level the density of states, per eV and atom and averaged over about 0.1 eV, is highest (0.80) at −1.40 eV. It stays above half of that from −1.68 to +0.08 eV, which reaches beyond those 1.5 eV. Within 1.5 eV of the Fermi level it is lowest (0.27) at +1.30 eV."]}, "run_times": {"this_property": ["Our DFT code, r²SCAN single point with density of states (5 atoms, 9×9×9 k-mesh, 17×17×17 k-mesh for the density of states): 26 s on 16 vCPUs (AMD EPYC)."]}}